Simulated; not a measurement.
{"formula": "LaMgPd2Ga", "space_group": "I-4m2", "property": "plasma frequency and Fermi velocity", "method": {"name": "r²SCAN", "program": "The DFT code and BoltzTraP2 26.3.1", "known_error": "In our tests on 28 metals, its plasma frequencies missed the measured ones by 13% in the median and were mostly too high, most of all in the magnets Fe and FeSn, at 1.7 and 2.6 times the measured."}, "notes": ["BoltzTraP2 interpolated the bands from 525 irreducible k-points. The sums over the Fermi surface are at 300 K, without spin–orbit coupling. The plasma frequency is Drude's, unscreened. All electrons are taken to have one mean free path λ, which isn't calculated. Correlations that make electrons heavier are left out."], "structure": {"cell": {"a": 4.154, "c": 11.853}, "sites": [["La", "2a", 0, 0, 0], ["Mg", "2c", 0, 0.5, 0.25], ["Pd", "4e", 0, 0, 0.3849], ["Ga", "2d", 0, 0.5, 0.75]], "relaxed_in": "r²SCAN", "starting_structure": "a calculated one from the Alexandria database"}, "values": {"plasma_frequency_eV": 4.85, "rms_fermi_velocity_1e5_m_per_s": 5.87, "resistivity_times_mean_free_path_1e-16_ohm_m2": 12.7, "lowest_plasma_frequency_eV": 3.97, "highest_plasma_frequency_eV": 5.24, "resistivity_times_mean_free_path_along_best_axis_1e-16_ohm_m2": 10.8, "resistivity_times_mean_free_path_along_worst_axis_1e-16_ohm_m2": 20.0}, "ground_state": {"method": "r²SCAN", "program": "dft", "energy_above_hull_meV_per_atom": 74, "magnetic_order": "none"}, "notes_on_the_results": {"notes": ["The plasma frequency is 5.24 eV in the ab plane and 3.97 along c, with a root mean square of 4.85. On their own k-mesh, these sums have 0.53 states per eV and atom at the Fermi level.", "The resistivity times λ is 10.8 × 10⁻¹⁶ Ω m² in the ab plane and 20.0 along c, with a harmonic mean of 12.7."]}, "run_times": {"this_property": ["r²SCAN single point with band energies, 4 runs (5 atoms, 512 k-points): from 8 s (bands at 87 k-points) to 24 s (bands at 320 k-points) on 4 vCPUs (AMD EPYC), summing to 67 s.", "r²SCAN single point with band energies (5 atoms, 512 k-points, bands at 525 k-points): 9 s on 16 vCPUs (AMD EPYC).", "BoltzTraP2, band interpolation and Boltzmann transport, 3 runs (5 atoms, 5 bands): from 7 s (87 irreducible k-points) to 8 s (525 irreducible k-points) on 4 vCPUs (Intel Xeon), summing to 22 s.", "Together these used 8.3 vCPU-minutes."]}}